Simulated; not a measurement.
{"material": "amorphous Ta₄₈Al₂₇Hf₂₅ oxide", "nominal_atomic_percent": {"Al": 8.7, "Hf": 8.05, "O": 67.79, "Ta": 15.46}, "how_its_cells_were_made": "The learned potential PET-MAD-S 1.6 cooled 6 melts of about 99 atoms (starting temperature 4100 to 4500 K) at 90 to 99 K/ps, with its pressure corrected to DFT's, to 45% of their starting temperature, and then to 300 K in a few ps. VASP, in r²SCAN+rVV10 without spin, then relaxed each glass's atoms and volume at 0 K. Springs kept the hot anions from pairing. So fast a quench leaves more disorder than a real glass has, and the composition may really crystallise or unmix.", "cells": 6, "density": {"method": "The volume that VASP's r²SCAN+rVV10 gave after the learned potential's quench.", "known_error": "It was 4% from the measured density (root mean square) in 45 oxide glasses and dense films.", "g_per_cm3": 7.19}, "thermal_conductivity": {"method": "Calculated by the harmonic theory of Allen and Feldman, in r²SCAN+rVV10 without spin, by our plane-wave PAW DFT code. That relaxed each cell's atoms again at its volume, to 0.003 eV/Å, and found its force constants by perturbation theory, at 500 eV and Γ. They were interpolated to 4×4×4 wavevectors, with the long-ranged forces of the Born charges. A mode's diffusivity sums its couplings to the others by the heat flux, and we gave that sum's delta function a Gaussian's standard deviation of 1.2 to 1.3 meV, which is four spacings of the lower half of the modes. The modes have Bose–Einstein statistics, and the structure is frozen at every temperature. Anharmonicity, the long free paths of sound waves, any electrons' heat and a film's interfaces are left out.", "known_error": "It usually reads low, and it failed its check on films. For about 55 bulk oxide glasses at room temperature, it gave a median 0.8 of the measured value, and 0.65 to 1.1 for eight in ten. About a quarter of those were measured as diffusivities, which we multiplied by our own heat capacities. For 19 oxide and nitride films the median was 0.8 too, but that range was 0.5 to 1.6, and it predicted the changes between one laboratory's films no better than assuming none. In–Zn and In–Ga–Zn oxides read 0.45 to 0.75, and no oxide of Hf or Zr could be checked. Other temperatures are nearly unchecked, and the cold values can be much lower still, as Si₃N₄'s was at 100 K.", "numerical_tests": "In tests on three to fourteen oxide cells each, other k-points, a higher cutoff or HSE06 moved the value at 300 K by under 2%. Twice the atoms moved Al₂O₃'s by 2%, and SiO₂'s by −1 ± 8%. VASP's force constants, with our own sum, agreed within 3% in two cells.", "cautions": ["Some of these results are doubtful; see the notes after them."], "at_300_k_w_per_m_k": 0.725, "its_standard_error_over_the_cells": 0.02, "by_cell_at_300_k_w_per_m_k": {"1": 0.78, "2": 0.694, "3": 0.802, "4": 0.739, "5": 0.664, "6": 0.669}, "thermal_diffusivity_at_300_k_mm2_per_s": 0.312, "by_temperature_w_per_m_k": {"100 K": 0.348, "150 K": 0.483, "200 K": 0.586, "250 K": 0.665, "300 K": 0.725, "400 K": 0.803, "500 K": 0.849, "600 K": 0.878}, "notes_on_the_results": {"cautions": ["In cell 6, some interpolated modes away from Γ are imaginary, and are left out."]}}, "minimum_thermal_conductivity": {"method": "Cahill and Pohl's formula, for comparison, with the speeds of sound from Voigt's averages of VASP's r²SCAN+rVV10 elastic constants. For those a learned potential proposed how the ions follow a strain.", "known_error": "For about 75 oxides and nitrides, the value at 300 K was a median 1.0 times the measured one, and 0.7 to 1.6 for eight in ten. Such cells' Young's moduli average about a fifth under the measured ones, so the speeds are probably a tenth low.", "longitudinal_and_transverse_speeds_km_per_s": [4.48, 2.45], "at_300_k_w_per_m_k": 0.87, "at_high_temperature_w_per_m_k": 0.95}, "thermodynamics": {"method": "Our harmonic sums over the same r²SCAN+rVV10 modes of our DFT code, at constant volume.", "known_error": "They weren't checked against measurements. They leave out anharmonicity, expansion, the glass transition and the configurational entropy.", "heat_capacity_j_per_g_k": {"100 K": 0.13, "150 K": 0.196, "200 K": 0.25, "250 K": 0.291, "300 K": 0.323, "400 K": 0.366, "500 K": 0.391, "600 K": 0.407}, "vibrational_entropy_at_300_k_j_per_k_and_mole_of_atoms": 18.7, "zero_point_energy_mev_per_atom": 75.5}, "vibrations": {"method": "Our sums over the same harmonic r²SCAN+rVV10 modes and Allen–Feldman diffusivities of our DFT code, with the cells pooled. A participation ratio is 1 where all atoms share a mode's energy equally.", "known_error": "They weren't checked against measurements. In four cells of various glasses, VASP's wavenumbers agreed within about 5 cm⁻¹ (root mean square). So small a cell describes the lowest band poorly, and overstates a localised mode's participation ratio.", "columns": ["per cent of the modes", "their mean diffusivity in mm²/s", "per cent of the conductivity at 300 K", "their mean participation ratio at Γ", "per cent of the infrared intensity at Γ, by the Born charges of every cell"], "by_wavenumber_per_cm": {"0 to 100": [9.4, 0.518, 21.4, 0.21, 0.7], "100 to 200": [16.4, 0.318, 22.2, 0.3, 3.4], "200 to 300": [14.9, 0.297, 17.5, 0.39, 11.6], "300 to 400": [13.7, 0.292, 14.3, 0.37, 13.2], "400 to 500": [12.1, 0.233, 8.7, 0.3, 14.7], "500 to 600": [9.7, 0.216, 5.5, 0.24, 17.7], "600 to 700": [8.4, 0.255, 4.5, 0.23, 17.3], "700 to 800": [6.5, 0.307, 3.4, 0.22, 11.5], "800 to 900": [5.4, 0.272, 1.9, 0.18, 6.5], "900 to 1000": [3.2, 0.151, 0.5, 0.09, 3.1], "1000 to 1100": [0.3, 0.056, 0.0, 0.05, 0.3]}}, "dielectric_response": {"method": "Perturbation theory in r²SCAN+rVV10 by our DFT code, on a shifted 2×2×2 mesh, with the ions' part from the harmonic modes at Γ. One soft mode can dominate that part in a cell, so these are medians over every cell.", "known_error": "These weren't themselves checked against measurements. In 356 oxide cells both constants were a median 2% above those of a method in VASP, whose static constant erred by about 25% against measured oxides. That one was 1.6 to 1.8 times too high for five of nine films with much La or Zr, and only 0.4 to 0.6 of the four highest measured constants, those of Nb₂O₅, SrTa₂O₆, LaLuO₃ and a bismuth borate.", "electronic_dielectric_constant": 3.93, "static_dielectric_constant": 15.7, "mean_born_charges_e": {"Al": 3.15, "Hf": 5.02, "O": -2.3, "Ta": 5.71}}, "run_times": ["r²SCAN+rVV10 relaxation, perturbation theory with a field and Allen–Feldman sums in our DFT code, 6 runs (99 to 100 atoms): 599 to 684 s each on 16 vCPUs (AMD EPYC)."]}